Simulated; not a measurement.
{"property": "adsorption energy", "adsorbate": "OH", "adsorbate_name": "hydroxyl radical", "adsorbate_formula": "HO", "surface": "bare Rh(111)", "series": ["Adsorption of OHx on bare Rh(111), changing the number of H", "Adsorption of the radicals CH3, NH2, OH and F on bare Rh(111), changing the element", "Adsorption of OH on the close-packed faces of bare metals, changing the metal"], "definition": "The energy of the slab with one adsorbate, less those of the relaxed clean slab and the free adsorbate, so that a negative one means binding. It has no zero-point, thermal or spin–orbit term.", "method": "Plane-wave PAW DFT, with a dipole correction and Gaussian smearing of 0.2 eV, extrapolated to none. r²SCAN+rVV10 relaxed the slabs at a cutoff of 570 eV with a shifted 2×2 mesh, and their energies are single points with a Γ-centred 3×3 mesh. rev-vdW-DF2, vdW-DF2 and RPBE each relaxed the lowest structure and its references again, with no search of its own (so a looser form may be lower in it) and with the slab scaled to its own lattice, at 510 eV (570 for vdW-DF2). The free adsorbate is in a box, at Γ with 0.01 eV of smearing. The DFT code's cutoffs are the middle of a smooth edge, and its single points have its search for lower electronic states. The slab's runs have no spin, though r²SCAN+rVV10 would lower the clean one's free energy at this smearing by 0.10 eV by making it magnetic, which is probably an artefact.", "slab": "The slab was cut from the bulk crystal, with 4 atomic layers. The lowest 2 are held at the bulk's places. Its cell has 64 Rh, and one adsorbate on one side, which is 1.01 per nm².", "search": "The learned potential PET-MAD with D3 and another learned potential proposed poses from 208 starts and 24 further moves. DFT took a few steps in 10 trials, and went on to relax 4. The search was for the whole molecule, and didn't look for its reactions, whose products may lie much lower. Starts were put in contact, so a barrier may lie between the gas and a structure here.", "known_errors": "Against 21 measured energies of atoms, CH₃, CO and NO on late transition metals, most at a higher coverage than ours, r²SCAN+rVV10 failed our check. It missed them by 0.55 eV on average (23% of their mean), always binding too strongly, and changes between like cases by 0.14 eV (38%). The other methods' errors in the energies were 20% in rev-vdW-DF2, 8% in vdW-DF2 and 8% in RPBE. For CO and NO alone r²SCAN+rVV10's error was 51%, and it put CO on another site on 4 of 5 metals where it is measured on top. Against the RPA on its own structures, on Cu, Ru, Mo and TiN, r²SCAN+rVV10 bound molecules more strongly by 0.42 eV on average (44%, in 38 cases), and atoms and radicals by 0.45 eV (12%, in 17). rev-vdW-DF2 did so by 21% and 13%. In 70 random cases, two searches that were at least as thorough as this one differed by over 0.05 eV in five (by up to 1.2 eV, or about 50%), and in a sixth only one of them found a minimum with the molecule whole. So a lower structure is missed in a few per cent or more. In 25 cases, 1.3 to 2 times the area moved the energy by 0.02 eV on average (1%), and 0.19 at most. On ten metallic faces two more held layers moved CO's and O's energies by 0.06 eV on average (2%), and by 0.13 at most.", "adsorption_energy_eV": {"r²SCAN+rVV10": -3.1, "rev-vdW-DF2": -3.12, "vdW-DF2": -2.71, "RPBE": -2.47}, "agreement": "The 4 functionals agree on the sign. They span 0.65 eV, or 21% of r²SCAN+rVV10's value.", "in_r²SCAN+rVV10": {"geometry": {"about": "A bond here is a distance within 0.4 Å of the sum of two covalent radii, or 0.3 Å with H.", "binding": "Its O is bonded to 3 Rh of the surface, in a hollow with no atom of the next layer beneath it.", "bonds_to_the_surface": {"adsorbate O to surface Rh": {"ang": [2.12, 2.14, 2.14], "bond_index_ICOBI": [0.26, 0.25, 0.25]}}, "height_of_its_lowest_O_over_the_outermost_Rh_ang": 1.45, "its_most_changed_bonds_free_and_adsorbed_ang": {"O–H": [[0.973, 0.963]]}, "largest_move_in_the_slab_but_for_H_ang": {"Rh": 0.06}, "shortest_distance_to_its_periodic_images_ang": 10.71}, "parts_of_the_energy_eV": {"straining_the_slab": 0.12, "straining_the_adsorbate": 0.01, "joining_the_two_in_those_shapes": -3.23}, "rVV10's_term_within_the_whole_eV": -0.15, "bader_charges_e": {"net_on_the_adsorbate's_atoms": -0.5, "at_its_closest_bonds_before_and_after": {"adsorbate O": [-0.56, -1.11], "surface Rh": [-0.06, 0.13]}}, "dipole_of_the_free_adsorbate_debye": 1.64, "work_function_clean_and_covered_eV": [5.23, 4.78], "d_band_centre_of_the_clean_site_from_the_fermi_level_eV": {"Rh": -1.91}, "moments_muB": {"free_adsorbate": 1.0, "clean_slab": 0.0, "slab_with_the_adsorbate": 0.0, "of_which_on_the_adsorbate_by_hirshfeld": 0.0}, "vibrations": {"about": "Harmonic and unscaled. The slab is fixed but for atoms bonded to the adsorbate (unless 6.5 or more times as heavy as their partner), so some modes are partly the slab's. The zero-point change is with all of it fixed. The adsorbed list has only modes with over 12% of their kinetic energy on the adsorbate. Modes against the surface are rough, and those under 100 cm⁻¹ aren't listed.", "free_per_cm": [3716], "adsorbed_per_cm": [3775, 498, 494, 421, 241, 227], "change_of_zero_point_energy_on_adsorption_eV": 0.12}, "other_relaxed_structures": [{"binding": "Its O is bonded to 2 Rh of the surface.", "closest_bonds": ["adsorbate O to surface Rh, 2.08 Å", "adsorbate O to surface Rh, 2.09 Å"], "energy_from_the_same_zero_eV": -3.02}, {"binding": "Its O is bonded to 3 Rh of the surface, in a hollow with an atom of the next layer beneath it.", "closest_bonds": ["adsorbate O to surface Rh, 2.13 Å", "adsorbate O to surface Rh, 2.15 Å"], "energy_from_the_same_zero_eV": -2.92}], "structure": {"about": "In Å, from the slab's nearest atom, with z along the outward normal.", "cell_ang": [[10.714, 0.0, 0.0], [-5.357, 9.279, 0.0], [0.0, 0.0, 23.0]], "adsorbate": ["O 1.37 -0.79 1.42", "H 1.36 -0.78 2.38"], "nearest_atoms_of_the_slab": ["Rh 0.00 0.00 0.00", "Rh 2.76 0.00 0.00", "Rh 1.38 -2.39 0.00", "Rh -1.33 -2.36 -0.04", "Rh 1.38 2.33 -0.04", "Rh 4.09 -2.36 -0.04", "Rh 1.38 0.75 -2.20", "Rh 0.05 -1.57 -2.20", "Rh 2.72 -1.57 -2.21", "Rh -2.65 -0.02 -0.04"]}}, "as_the_other_functionals_relaxed_it": {"rev-vdW-DF2": {"lattice_longer_by_percent": 0.6, "bond_from_its_O_to_Rh_ang": 2.14}, "vdW-DF2": {"lattice_longer_by_percent": 4.3, "bond_from_its_O_to_Rh_ang": 2.2}, "RPBE": {"lattice_longer_by_percent": 1.7, "bond_from_its_O_to_Rh_ang": 2.17}}, "orbital_levels_from_the_vacuum_eV": {"about": "An empty level within 1.2 eV of the vacuum is left out.", "r²SCAN+rVV10": {"free_adsorbate": {"highest_filled": -7.69, "lowest_empty": -5.34}}}, "runs_below": "They are those on the slab with its adsorbate, and any that ran out of memory. The references' had like inputs, and are left out with their warnings. The first steps were stopped after six on purpose, which the DFT code can call a failure.", "run_times": ["relaxations with a learned potential, and not DFT (66 atoms): 14 s on one shared H100.", "search for poses with the learned potential PET-MAD-S 1.6.0 and D3 (66 atoms): 250 s on 16 vCPUs (Intel Xeon).", "r²SCAN+rVV10 first steps from several poses in the DFT code, 3 runs (66 atoms): 280 to 546 s each on 8 vCPUs (AMD EPYC).", "r²SCAN+rVV10 relaxation, 2 runs (66 atoms): 107 to 342 s each on 8 vCPUs (AMD EPYC, Intel Xeon).", "r²SCAN+rVV10 forces at displaced structures, for vibrations, in the DFT code (66 atoms): 4,611 s on 8 vCPUs (Intel Xeon).", "r²SCAN+rVV10 single point, 3 runs (66 atoms): 281 to 724 s each on 8 vCPUs (AMD EPYC, Intel Xeon).", "rev-vdW-DF2 relaxation (66 atoms): 89 s on 8 vCPUs (AMD EPYC).", "rev-vdW-DF2 single point (66 atoms): 75 s on 8 vCPUs (AMD EPYC).", "vdW-DF2 relaxation (66 atoms): 145 s on 8 vCPUs (AMD EPYC).", "vdW-DF2 single point (66 atoms): 90 s on 8 vCPUs (AMD EPYC).", "RPBE relaxation (66 atoms): 69 s on 8 vCPUs (AMD EPYC).", "RPBE single point (66 atoms): 68 s on 8 vCPUs (AMD EPYC)."]}